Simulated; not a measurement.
{"formula": "LaAg2O4", "space_group": "C2/c", "property": "infrared spectrum", "method": {"name": "r²SCAN, from the harmonic vibrations at Γ and the Born charges, with those charges from Berry phases, and with the electronic permittivity in HSE06", "program": "dft", "known_error": "In our tests of r²SCAN on 200 measured infrared and Raman lines of 41 crystals, half of the frequencies were within 1.6% and nine in ten within 7%, soft ones worst, but no intensity was compared with a measurement; none of those tests was on a magnet."}, "notes": ["In our tests HSE06's electronic permittivity was 5% below the measured one in MnO, and 7 to 25% below PBEsol+U's in four oxides.", "By symmetry, the optical modes are 7Ag + 8Bg, seen in Raman spectra alone; and 12Au + 12Bu, seen in infrared spectra alone.", "Only a few kinds of bond are examined in naming a mode's motion, so it may also stretch others.", "The lines are at their harmonic, transverse frequencies. Stability away from Γ wasn't calculated. Intensities are areas, averaged over directions and for a mole of the formula as it's written. A relative one has the largest as 100, and is null where symmetry forbids the line. Brackets give the direction of the field that is absorbed. Only the main shares of the kinetic energy are given.", "The remaining notes are on the crystal's structure and ground state.", "r²SCAN can choose the wrong magnetic order, or give one to a crystal that really has none."], "caution": "Some of these results are doubtful; see the notes after them.", "structure": {"cell": {"a": 8.47, "b": 10.373, "c": 6.054, "beta": 133.45}, "sites": [["Ag", "4a", 0, 0, 0], ["Ag", "4c", 0.25, 0.25, 0], ["La", "4e", 0, 0.3754, 0.25], ["O", "8f", 0.1593, 0.181, 0.2086], ["O", "8f", 0.2002, 0.4256, 0.0878]], "relaxed_in": "r²SCAN", "starting_structure": "a guess, made by putting other elements into another crystal's structure, and relaxing or resizing it with learned potentials"}, "values": {"infrared_active_lines": 24, "strongest_line_cm-1": 530, "its_intensity_km_per_mol": 921, "total_intensity_km_per_mol": 4282, "highest_polar_longitudinal_frequency_cm-1": 608, "lines": [{"frequency_cm-1": 101, "symmetry": "Bu (⊥ b)", "relative_intensity": 0, "raman_active": false, "kinetic_energy": "Ag 78%, La 20%"}, {"frequency_cm-1": 112, "symmetry": "Au (∥ b)", "relative_intensity": 2, "raman_active": false, "kinetic_energy": "Ag 75%, La 21%"}, {"frequency_cm-1": 117, "symmetry": "Au (∥ b)", "relative_intensity": 0, "raman_active": false, "kinetic_energy": "Ag 86%"}, {"frequency_cm-1": 121, "symmetry": "Bu (⊥ b)", "relative_intensity": 10, "raman_active": false, "kinetic_energy": "La 51%, Ag 45%"}, {"frequency_cm-1": 124, "symmetry": "Bu (⊥ b)", "relative_intensity": 3, "raman_active": false, "kinetic_energy": "Ag 76%"}, {"frequency_cm-1": 133, "symmetry": "Bu (⊥ b)", "relative_intensity": 2, "raman_active": false, "kinetic_energy": "Ag 86%"}, {"frequency_cm-1": 134, "symmetry": "Bg", "relative_intensity": null, "raman_active": true, "kinetic_energy": "La 98%"}, {"frequency_cm-1": 137, "symmetry": "Au (∥ b)", "relative_intensity": 4, "raman_active": false, "kinetic_energy": "Ag 74%, La 18%"}, {"frequency_cm-1": 140, "symmetry": "Bg", "relative_intensity": null, "raman_active": true, "kinetic_energy": "La 99%"}, {"frequency_cm-1": 148, "symmetry": "Au (∥ b)", "relative_intensity": 1, "raman_active": false, "kinetic_energy": "Ag 85%"}, {"frequency_cm-1": 150, "symmetry": "Ag", "relative_intensity": null, "raman_active": true, "kinetic_energy": "La 100%"}, {"frequency_cm-1": 152, "symmetry": "Au (∥ b)", "relative_intensity": 4, "raman_active": false, "kinetic_energy": "Ag 64%, O 21%"}, {"frequency_cm-1": 184, "symmetry": "Bu (⊥ b)", "relative_intensity": 31, "raman_active": false, "kinetic_energy": "Ag 57%, La 27%, O 16%"}, {"frequency_cm-1": 189, "symmetry": "Bu (⊥ b)", "relative_intensity": 3, "raman_active": false, "kinetic_energy": "Ag 73%, O 15%"}, {"frequency_cm-1": 211, "symmetry": "Au (∥ b)", "relative_intensity": 18, "raman_active": false, "kinetic_energy": "Ag 90%"}, {"frequency_cm-1": 241, "symmetry": "Ag", "relative_intensity": null, "raman_active": true, "kinetic_energy": "O 100%"}, {"frequency_cm-1": 259, "symmetry": "Bg", "relative_intensity": null, "raman_active": true, "kinetic_energy": "O 98%"}, {"frequency_cm-1": 269, "symmetry": "Bg", "relative_intensity": null, "raman_active": true, "kinetic_energy": "O 99%"}, {"frequency_cm-1": 269, "symmetry": "Ag", "relative_intensity": null, "raman_active": true, "kinetic_energy": "O 100%"}, {"frequency_cm-1": 296, "symmetry": "Bu (⊥ b)", "relative_intensity": 35, "raman_active": false, "kinetic_energy": "O 94%"}, {"frequency_cm-1": 306, "symmetry": "Bg", "relative_intensity": null, "raman_active": true, "kinetic_energy": "O 100%", "motion": "stretches Ag–O"}, {"frequency_cm-1": 308, "symmetry": "Bu (⊥ b)", "relative_intensity": 16, "raman_active": false, "kinetic_energy": "O 94%"}, {"frequency_cm-1": 336, "symmetry": "Au (∥ b)", "relative_intensity": 16, "raman_active": false, "kinetic_energy": "O 93%"}, {"frequency_cm-1": 345, "symmetry": "Ag", "relative_intensity": null, "raman_active": true, "kinetic_energy": "O 100%", "motion": "stretches Ag–O"}, {"frequency_cm-1": 380, "symmetry": "Au (∥ b)", "relative_intensity": 0, "raman_active": false, "kinetic_energy": "O 93%"}, {"frequency_cm-1": 384, "symmetry": "Bg", "relative_intensity": null, "raman_active": true, "kinetic_energy": "O 100%", "motion": "stretches Ag–O"}, {"frequency_cm-1": 388, "symmetry": "Bu (⊥ b)", "relative_intensity": 47, "raman_active": false, "kinetic_energy": "O 79%, Ag 21%", "motion": "stretches Ag–O"}, {"frequency_cm-1": 422, "symmetry": "Au (∥ b)", "relative_intensity": 12, "raman_active": false, "kinetic_energy": "O 84%, Ag 16%", "motion": "stretches Ag–O"}, {"frequency_cm-1": 424, "symmetry": "Bu (⊥ b)", "relative_intensity": 38, "raman_active": false, "kinetic_energy": "O 82%, Ag 18%", "motion": "stretches Ag–O"}, {"frequency_cm-1": 432, "symmetry": "Ag", "relative_intensity": null, "raman_active": true, "kinetic_energy": "O 100%", "motion": "stretches Ag–O"}, {"frequency_cm-1": 443, "symmetry": "Au (∥ b)", "relative_intensity": 18, "raman_active": false, "kinetic_energy": "O 84%, Ag 16%", "motion": "stretches Ag–O"}, {"frequency_cm-1": 467, "symmetry": "Bg", "relative_intensity": null, "raman_active": true, "kinetic_energy": "O 100%", "motion": "stretches Ag–O"}, {"frequency_cm-1": 470, "symmetry": "Ag", "relative_intensity": null, "raman_active": true, "kinetic_energy": "O 100%", "motion": "stretches Ag–O"}, {"frequency_cm-1": 487, "symmetry": "Bg", "relative_intensity": null, "raman_active": true, "kinetic_energy": "O 100%", "motion": "stretches Ag–O"}, {"frequency_cm-1": 512, "symmetry": "Ag", "relative_intensity": null, "raman_active": true, "kinetic_energy": "O 100%", "motion": "stretches Ag–O"}, {"frequency_cm-1": 517, "symmetry": "Bu (⊥ b)", "relative_intensity": 98, "raman_active": false, "kinetic_energy": "O 82%, Ag 18%", "motion": "stretches Ag–O"}, {"frequency_cm-1": 530, "symmetry": "Au (∥ b)", "relative_intensity": 100, "raman_active": false, "kinetic_energy": "O 84%, Ag 16%", "motion": "stretches Ag–O"}, {"frequency_cm-1": 538, "symmetry": "Bu (⊥ b)", "relative_intensity": 4, "raman_active": false, "kinetic_energy": "O 83%, Ag 17%", "motion": "stretches Ag–O"}, {"frequency_cm-1": 556, "symmetry": "Au (∥ b)", "relative_intensity": 1, "raman_active": false, "kinetic_energy": "O 87%", "motion": "stretches Ag–O"}]}, "ground_state": {"method": "r²SCAN", "program": "dft", "energy_above_hull_meV_per_atom": 0, "magnetic_order": "antiferromagnetic"}, "notes_on_the_results": {"notes": ["The second strongest line, at 517 cm⁻¹, is 98% as strong as the strongest, so a small error could make them change places.", "The Born charges, as means over directions and each element's atoms, are 1.93 for Ag, 4.50 for La and −2.09 for O. A line's dipole needn't follow from the mean Born charges, since their principal values run from −0.14 to 3.36 for Ag and from −2.97 to −1.50 for O.", "The remaining notes are on the crystal's structure and ground state.", "Without a U, the gap in r²SCAN of a compound with moments on an open d shell can be several times too narrow."]}, "run_times": {"this_property": ["r²SCAN finite-difference Γ-point phonons with their ground state (14 atoms, 192 k-points, spin-polarised): 20 min on 16 vCPUs (Intel Xeon).", "r²SCAN single point with Berry-phase polarisation, 22 runs (14 atoms, 6×6×6 k-mesh, spin-polarised): 16 to 46 s each on 16 vCPUs, summing to 13 min.", "HSE06 single point (14 atoms, 48 k-points, spin-polarised): 71 s on 16 vCPUs (Intel Xeon).", "HSE06 DFPT permittivity and Born charges with their ground state (14 atoms, 48 k-points, further k-points of its own for the field's response, spin-polarised): 8.0 min on 32 vCPUs (AMD EPYC).", "Together these used 13 vCPU-hours."]}}